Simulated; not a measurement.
{"formula": "CrCm2O6", "space_group": "C2/c", "property": "band gap", "method": {"name": "HSE06, without phonons or spin–orbit coupling, but for the values that name the coupling", "program": "dft", "known_error": "We have no test on such magnets, and in our tests on four magnetic dioxides of actinides HSE06 missed the measured gap by 0.3 eV on average."}, "notes": ["Whether the gap is direct is judged in the zone of the magnetic cell, which is twice as large as the crystal's primitive cell and folds its bands.", "That is with the moments along c, and is only an estimate, since a magnet's band edges may be other states in the two methods.", "The remaining notes are on the crystal's structure and ground state.", "Nearly all the compounds of Cm from which the hull is built are copies of like elements' compounds, so a missing competing phase is likelier than usual.", "r²SCAN can choose the wrong magnetic order, or give one to a crystal that really has none."], "caution": "The crystal's structure or ground state is in some doubt; see the notes after the results.", "structure": {"cell": {"a": 13.888, "b": 4.357, "c": 8.211, "beta": 107.64}, "sites": [["Cr", "4e", 0, 0.0398, 0.25], ["Cm", "8f", 0.1705, 0.4907, 0.0848], ["O", "8f", 0.0016, 0.2654, 0.4118], ["O", "8f", 0.1011, 0.174, 0.7995], ["O", "8f", 0.2418, 0.0244, 0.6209]], "relaxed_in": "r²SCAN", "starting_structure": "a guess, made by putting other elements into another crystal's structure, with its cell estimated from like compounds, by learned potentials and a fit to DFT's volumes"}, "values": {"band_gap_eV": 2.57, "gap_type": "indirect", "least_direct_gap_eV": 2.62, "band_gap_with_spin_orbit_eV": 2.13}, "ground_state": {"method": "r²SCAN", "program": "dft", "energy_above_hull_meV_per_atom": 0, "band_gap_eV": 1.28, "band_gap_with_spin_orbit_eV": 0.84, "magnetic_order": "antiferromagnetic"}, "notes_on_the_results": {"notes": ["The gap with spin–orbit coupling is HSE06's, less the 0.44 eV that the coupling takes from the gap in r²SCAN on this structure.", "The remaining notes are on the crystal's structure and ground state.", "The ground state's band edges weren't searched for again with spin–orbit coupling, so its gap with that may be too wide."]}, "run_times": {"this_property": ["HSE06 single point with band energies (36 atoms, 18 k-points, bands at 8 k-points, spin-polarised): 13 min on 32 vCPUs (Intel Xeon)."]}}